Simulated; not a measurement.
{"formula": "SrCaRhSi", "space_group": "R3m", "property": "Bader charges", "method": {"name": "r²SCAN+rVV10, with Bader's analysis of the density", "program": "our DFT code", "known_error": "In our tests on over 100 crystals, our DFT code's and VASP's mean charges of an element differed by 0.01 e in the median, and by about 0.3 e at most, in perchlorates, where our DFT code's match a calculation with all the electrons."}, "notes": ["A Bader charge is not an oxidation state: in a salt it's usually smaller, and in an alloy it also counts how the atoms share the space.", "Our own script averages the atoms' charges, and gives any maximum of the density on a bond between two like atoms of a non-metal or metalloid to those atoms.", "Electrons between the atoms, as in an electride, count as an atom's unless the density has a maximum there."], "structure": {"cell": {"a": 4.118, "c": 23.892}, "sites": [["Sr", "3a", 0, 0, 0], ["Ca", "3a", 0, 0, 0.1726], ["Rh", "3a", 0, 0, 0.424], ["Si", "3a", 0, 0, 0.7583]], "relaxed_in": "r²SCAN+rVV10", "starting_structure": "a calculated one from the Alexandria database"}, "values": {"mean_charges_e": {"Sr": 1.06, "Ca": 0.88, "Rh": -1.74, "Si": -0.2}, "mean_basin_volumes_Å3": {"Sr": 30.8, "Ca": 31.8, "Rh": 31.7, "Si": 22.6}}, "ground_state": {"method": "r²SCAN+rVV10", "program": "our DFT code", "energy_above_hull_meV_per_atom": 80, "magnetic_order": "none"}, "run_times": {"this_property": ["Our DFT code, r²SCAN+rVV10 single point with Bader charges (4 atoms, 2,048 k-points): 30 s on 4 vCPUs (AMD EPYC)."]}}